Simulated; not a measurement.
{"fragment": "Si(CH3)2(N(C(CH3)(NCH3))(CH3))", "formula": "SiC6H15N2", "face": "Co(0001)", "about": "Part of a network of reactions for the thermal atomic layer deposition of Co on itself. The slab was cut from the crystal at rev-vdW-DF2's lattice (a = 2.478, c = 4.003 Å), and is 6.0 Å thick, with its lowest 50% of atoms held. It's a magnet in rev-vdW-DF2, with up to 1.7 μB on an atom, and the learned potentials that proposed its structures take no spin. In rev-vdW-DF2's tests of this slab with Cl, CO and an adatom, a finer k-mesh than the energies' moved an energy of adsorption by up to 0.02 eV (1.2%), a wider cell (where the site was the same) by 0.01 eV (0.7%), and more held layers by 0.02 eV (0.9%), where the percentages are of those energies' mean size. r²SCAN+rVV10 makes the clean slab a stronger magnet than rev-vdW-DF2 does (1.80 μB an atom against 1.67), and can stand apart on it: counted from CH₄ and H₂, it puts a C atom 0.67 eV higher, against at most 0.13 on the pure metals without spin.", "method": "Plane-wave PAW DFT. rev-vdW-DF2 made the structures and vibrations, from starts that learned potentials proposed, and r²SCAN+rVV10, optB88-vdW and RPBE are single points on those structures. optB88-vdW is close kin to rev-vdW-DF2, so their agreement shows little, and RPBE has no dispersion, so it binds large fragments too weakly. A star marks what is adsorbed. Each fragment is alone in its cell on a clean face, where a film that grows is crowded and rough. Energies are electronic, with no zero-point energy unless they say so. The slab is Co64, with its lowest 32 atoms held, in a cell of 0.85 nm² by 25 Å, with a dipole correction. Its k-mesh is 2×2 shifted for structures and 3×3 shifted for energies, which are extrapolated from a Gaussian smearing of 0.2 eV. Each energy had a search for lower electronic states. rev-vdW-DF2's also tested for a magnet, and the other methods have spin only where it found one. Free molecules and solids were relaxed in rev-vdW-DF2 too, in cells and meshes of their own, and each method has one cutoff for them and the slab. Atoms count as bonded within 1.22 times the sum of their covalent radii plus 0.1 Å, and hollows of different stacking aren't told apart. Wavenumbers are with the slab held still, so by the reduced mass the stretch of a bond to one of its atoms is too low, by up to about half where that atom is much the lighter.", "search": "The learned potential PET-MAD relaxed 112 starts, which were made by docking it at random sites. It then tried 96 changes to the lowest. Another learned potential relaxed 144 more starts. DFT relaxed 5 of the proposed structures.", "known_errors": ["Against 9 binding energies of H, O and small molecules on Ru, Rh and Ir, derived from measurements, the mean absolute error was 0.33 eV (29% of the mean size) in rev-vdW-DF2, 0.49 (43%) in r²SCAN+rVV10, 0.33 (29%) in optB88-vdW and 0.29 (25%) in RPBE. In rev-vdW-DF2, all of them were too strong. RPBE's error is mostly that of NH₃ and two alkanes, which it binds too weakly or not at all. In rev-vdW-DF2, 7 differences between them of over 0.2 eV (0.61 on average) were 25% off, and 100% had the right sign. So rev-vdW-DF2 missed our pass mark (0.2 eV and 25%, with differences under 50% off and 85% right in sign). Trends between faces are barely tested. No measured case had a halogen, a precursor or a large ligand, or was on Mo or a compound.", "A random 75 early fragments were searched again, about three times as hard and from another seed. In rev-vdW-DF2 that found a state over 0.1 eV lower (3% of a mean formation energy) in 6 of them, by at most 0.8 eV. The larger ones among them had had about 50 to 65 starts on PET-MAD, where later ones have 112."], "first_starts_that_became_something_else_on_PET-MAD": {"Si(CH3)2(N(C(CH2)(NCH3))(CH3))* + H*": 8, "Si(CH3)2(N(C(CH3)(NCH2))(CH3))* + H*": 1, "SiH(CH3)2(N(C(CH3)(NCH2))(CH3))*": 1}, "formation_energy_eV": {"reaction": "6 CH4(g) + 2 NH3(g) + SiH4(g) → Si(CH3)2(N(C(CH3)(NCH3))(CH3))* + 9.5 H2(g)", "rev-vdW-DF2": 2.57, "r²SCAN+rVV10": 2.99, "optB88-vdW": 2.46, "RPBE": 6.01, "range": "3.55 eV, 101% of their mean size (0.53 eV without RPBE)", "signs": "agree"}, "in_rev-vdW-DF2": {"bonded": "N to 1 Co (×2); Si to 3 Co", "bonds_to_the_slab_Å": {"N5–Co(s)": [2.01], "N11–Co(s)": [2.17], "Si16–Co(s)": [2.31, 2.59, 2.59]}, "own_bonds_Å": {"C1–N5": 1.47, "N5–C6": 1.31, "C6–C7": 1.5, "C6–N11": 1.4, "N11–C12": 1.48, "N11–Si16": 1.92, "Si16–C17": 1.91, "Si16–C21": 1.91}, "bader_charge_e": -0.08, "bader_charges_e": {"C1": 0.3, "N5": -1.11, "C6": 0.97, "C7": 0.01, "N11": -1.31, "C12": 0.29, "Si16": 1.94, "C17": -0.66, "C21": -0.69}, "work_function_eV": {"clean": 5.21, "with_it": 3.38}, "d_band_centre_of_the_bonded_atoms_when_clean_eV": -1.39, "moment_of_the_cell_μB": {"clean": 106.89, "with_it": 105.91}, "largest_move_of_a_slab_atom_Å": 0.15, "wavenumbers_cm-1": "45 62 74 93 115 128 145 161 173 195 208 212 234 237 253 265 297 323 331 355 422 426 506 539 610 626 635 708 735 763 792 828 936 994 1012 1073 1089 1094 1097 1130 1208 1219 1265 1349 1367 1378 1388 1390 1397 1400 1405 1416 1422 1437 1440 1455 1550 2879 2896 2900 2908 2936 2948 2970 2971 2979 2980 2992 2993 3001 3026 3082", "poses_and_their_eV_above_it_on_the_structures_mesh": [["N to 1 Co (×2); Si to 3 Co", 0.0], ["N to 2 Co; C to 1 Co; N to 1 Co; Si to 2 Co", 0.11], ["N to 2 Co; C to 1 Co; N to 1 Co; Si to 2 Co", 0.14], ["N to 2 Co; C to 1 Co; N to 1 Co; Si to 3 Co", 0.18]], "structure_Å": "C1 0.00 0.00 2.83; H2 -0.35 -0.26 3.84; H3 -0.88 0.32 2.25; H4 0.70 0.85 2.88; N5 0.61 -1.15 2.14; C6 1.39 -1.94 2.83; C7 1.93 -1.57 4.19; H8 1.58 -0.60 4.53; H9 1.68 -2.33 4.94; H10 3.03 -1.52 4.13; N11 1.75 -3.18 2.30; C12 2.96 -3.79 2.89; H13 3.15 -4.74 2.38; H14 2.86 -3.99 3.97; H15 3.84 -3.15 2.71; Si16 0.30 -4.41 2.06; C17 0.73 -5.83 3.26; H18 -0.13 -6.52 3.25; H19 1.61 -6.41 2.95; H20 0.87 -5.45 4.28; C21 -1.15 -3.60 3.01; H22 -1.93 -4.37 3.11; H23 -0.80 -3.32 4.02; H24 -1.61 -2.73 2.53; Co(s) 0.39 -1.19 0.15; Co(s) 1.67 -3.34 0.14; Co(s) 0.38 -5.49 0.01; Co(s) -0.88 -3.37 0.00"}, "run_times": ["a search for a fragment's poses with the learned potential PET-MAD (88 atoms): 772 s on 16 vCPUs (Intel Xeon).", "relaxations with a learned potential, and not DFT (88 atoms): 26 s on one shared H100.", "rev-vdW-DF2 relaxation of a slab, 6 runs (64 to 88 atoms): 82 to 476 s each on 16 vCPUs (AMD EPYC, Intel Xeon).", "rev-vdW-DF2 single point on a slab, with a search for lower electronic states, 3 runs (64 to 88 atoms): 125 to 431 s each on 16 vCPUs (AMD EPYC, Intel Xeon).", "r²SCAN+rVV10 single point on a slab, with a search for lower electronic states, 2 runs (64 to 88 atoms): 301 to 694 s each on 16 vCPUs (AMD EPYC, Intel Xeon).", "optB88-vdW single point on a slab, with a search for lower electronic states, 2 runs (64 to 88 atoms): 136 to 255 s each on 16 vCPUs (AMD EPYC).", "RPBE single point on a slab, with a search for lower electronic states, 2 runs (64 to 88 atoms): 103 to 598 s each on 16 vCPUs (AMD EPYC, Intel Xeon).", "rev-vdW-DF2 force constants of an adsorbate by finite differences in the DFT code, 4 runs (88 atoms): 971 to 1,658 s each on 16 vCPUs (AMD EPYC, Intel Xeon)."]}